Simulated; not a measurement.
{"formula": "CoRh2Zn", "space_group": "Fm-3m", "property": "plasma frequency and Fermi velocity", "method": {"name": "r²SCAN", "program": "The DFT code and BoltzTraP2 26.3.1", "known_error": "In our tests on 28 metals, its plasma frequencies missed the measured ones by 13% in the median and were mostly too high, most of all in the magnets Fe and FeSn, at 1.7 and 2.6 times the measured."}, "notes": ["BoltzTraP2 interpolated the bands from 145 irreducible k-points. The sums over the Fermi surface are at 300 K, without spin–orbit coupling. The plasma frequency is Drude's, unscreened. All electrons are taken to have one mean free path λ, which isn't calculated. Correlations that make electrons heavier are left out.", "These are the figures of the magnetic order that is given, and can change much with that order.", "The remaining notes are on the crystal's structure and ground state.", "r²SCAN puts the magnetic metals Cr, Fe and Co too low in energy beside many of their compounds, so one that has been made can seem unstable, most of all where that element is among its competing phases.", "r²SCAN can give a metal moments that are too large, or that the real one lacks, and can choose the wrong order."], "caution": "The crystal's structure or ground state is in some doubt; see the notes after the results.", "values": {"plasma_frequency_eV": 5.1, "rms_fermi_velocity_1e5_m_per_s": 3.98, "resistivity_times_mean_free_path_1e-16_ohm_m2": 10.6, "spin_polarisation_of_current_percent": 50}, "structure": {"cell": {"a": 5.952}, "sites": [["Co", "4a", 0, 0, 0], ["Rh", "8c", 0.25, 0.25, 0.25], ["Zn", "4b", 0.5, 0.5, 0.5]], "relaxed_in": "r²SCAN", "starting_structure": "a calculated one from the Alexandria database"}, "ground_state": {"method": "r²SCAN", "program": "dft", "energy_above_hull_meV_per_atom": 17, "magnetic_order": "ferromagnetic"}, "notes_on_the_results": {"notes": ["The mean plasma frequency is 4.42 eV for the majority spin and 2.54 eV for the minority spin, which add in squares. In these sums the two spins have 0.08 and 0.75 states per eV and atom, with root-mean-square velocities of 11.3 and 2.09 × 10⁵ m/s. With one relaxation time, the current's spin polarisation is 50%, in favour of the majority spin.", "The remaining notes are on the crystal's structure and ground state.", "The ground state leaves out spin–orbit coupling, which is strong on Rh, and can change or remove the moments, and with them the order and any gap."]}, "run_times": {"this_property": ["r²SCAN single point with band energies, 3 runs (4 atoms, 16×16×16 k-mesh, spin-polarised): from 19 s (bands at 56 k-points) to 23 s (bands at 320 k-points) on 4 vCPUs (AMD EPYC), summing to 62 s.", "BoltzTraP2, band interpolation and Boltzmann transport, 2 runs (4 atoms, 11 bands): 23 s (145 irreducible k-points) and 24 s (56 irreducible k-points) on 4 vCPUs (AMD EPYC).", "Together these used 7.3 vCPU-minutes."]}}